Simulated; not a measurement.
{"series": "Ions by the loss of Cl from SnCl(NMe2)ₙ, in the gas", "what_changes": "the number of NMe2 ligands, n", "about": "These values are gathered from the members' own records, and the series may have further members that aren't given here. A pair of members is compared in the methods that have both. The methods disagree on it if two put it in opposite orders, each by more than any stated margin, and it's otherwise too close to tell if one is within that margin. Signs are counted likewise. A percentage is null where the mean size is within the margin. Agreement between methods doesn't show that they're right.", "quantities": [{"quantity": "the threshold at 0 K of dissociative attachment, with the electron on what is lost, in eV", "methods_and_checks": ["A threshold is the least energy that an electron has to bring for the parts at rest, with no barrier or resonance calculated, and a negative one means that the step gives out energy. Single points in PySCF, in a triple-zeta basis with diffuse functions (quadruple zeta for CCSD(T)), on ωB97X-D3(BJ) structures, with a shared spin–orbit shift and, unless the value is vertical, zero-point energy. A member may never have been made. Each ion has the lowest form that any start reached. Other isomers weren't searched for, and may lie lower. Thresholds of attachment aren't checked against measurements."], "members": [{"member": "e⁻ + SnCl → Sn + Cl⁻", "note": "One determinant may give only part of the spin–orbit lowering of the free Sn, so thresholds that produce it may be too high.", "ωB97M-V": 0.3, "PBE0-D3(BJ)": 0.37, "r²SCAN-D4": 0.39, "B2GP-PLYP-D3(BJ)": 0.35, "CCSD(T)": 0.28}, {"member": "e⁻ + SnCl(NMe2) → Sn(NMe2) + Cl⁻", "ωB97M-V": 0.55, "PBE0-D3(BJ)": 0.59, "r²SCAN-D4": 0.58, "B2GP-PLYP-D3(BJ)": 0.6, "CCSD(T)": 0.58}, {"member": "e⁻ + SnCl(NMe2)2 → Sn(NMe2)2 + Cl⁻", "ωB97M-V": -1.32, "PBE0-D3(BJ)": -1.12, "r²SCAN-D4": -1.02, "B2GP-PLYP-D3(BJ)": -1.31}], "agreement": {"margin": 0.05, "all methods": {"on_each_member's_sign": {"agree": 3, "disagree": 0}, "on_each_pair's_order": {"agree": 3, "disagree": 0}}, "PBE0-D3(BJ) against ωB97M-V": {"on_each_member's_sign": {"agree": 3, "disagree": 0}, "on_each_pair's_order": {"agree": 3, "disagree": 0}, "mean_difference": 0.103, "mean_absolute_difference_as_percent_of_the_mean_size": 14.3, "mean_absolute_difference_in_changes_between_members_as_percent_of_their_mean_size": 8.6}, "r²SCAN-D4 against ωB97M-V": {"on_each_member's_sign": {"agree": 3, "disagree": 0}, "on_each_pair's_order": {"agree": 3, "disagree": 0}, "mean_difference": 0.14, "mean_absolute_difference_as_percent_of_the_mean_size": 19.4, "mean_absolute_difference_in_changes_between_members_as_percent_of_their_mean_size": 14.4}, "B2GP-PLYP-D3(BJ) against ωB97M-V": {"on_each_member's_sign": {"agree": 3, "disagree": 0}, "on_each_pair's_order": {"agree": 3, "disagree": 0}, "mean_difference": 0.0367, "mean_absolute_difference_as_percent_of_the_mean_size": 5.1, "mean_absolute_difference_in_changes_between_members_as_percent_of_their_mean_size": 2.1}, "CCSD(T) against ωB97M-V": {"on_each_member's_sign": {"agree": 2, "disagree": 0}, "on_each_pair's_order": {"agree": 1, "disagree": 0}, "mean_difference": 0.005, "mean_absolute_difference_as_percent_of_the_mean_size": 5.9, "mean_absolute_difference_in_changes_between_members_as_percent_of_their_mean_size": 20.0}}}, {"quantity": "the threshold at 0 K of dissociative ionisation, in eV", "methods_and_checks": ["A threshold is the least energy that an electron has to bring for the parts at rest, with no barrier or resonance calculated, and a negative one means that the step gives out energy. Single points in PySCF, in a triple-zeta basis with diffuse functions (quadruple zeta for CCSD(T)), on ωB97X-D3(BJ) structures, with a shared spin–orbit shift and, unless the value is vertical, zero-point energy. A member may never have been made. Each ion has the lowest form that any start reached. Other isomers weren't searched for, and may lie lower. The check that follows covers only the members that are marked as within it. On 16 measured thresholds of dissociative ionisation (of halomethanes, three hydrides and three carbonyls), ωB97M-V is off by a mean of 0.25 eV (2.1%), which passes the limit of 3% that was set beforehand, as do its trends."], "members": [{"member": "e⁻ + SnCl → Sn⁺ + Cl + 2 e⁻", "ωB97M-V": 10.92, "PBE0-D3(BJ)": 11.04, "r²SCAN-D4": 11.21, "B2GP-PLYP-D3(BJ)": 10.92, "CCSD(T)": 10.94}, {"member": "e⁻ + SnCl(NMe2) → Sn(NMe2)⁺ + Cl + 2 e⁻", "ωB97M-V": 10.46, "PBE0-D3(BJ)": 10.46, "r²SCAN-D4": 10.56, "B2GP-PLYP-D3(BJ)": 10.36, "CCSD(T)": 10.41}, {"member": "e⁻ + SnCl(NMe2)2 → Sn(NMe2)2⁺ + Cl + 2 e⁻", "ωB97M-V": 9.38, "PBE0-D3(BJ)": 9.36, "r²SCAN-D4": 9.44, "B2GP-PLYP-D3(BJ)": 9.26}], "agreement": {"margin": 0.05, "all methods": {"on_each_member's_sign": {"agree": 3, "disagree": 0}, "on_each_pair's_order": {"agree": 3, "disagree": 0}}, "PBE0-D3(BJ) against ωB97M-V": {"on_each_member's_sign": {"agree": 3, "disagree": 0}, "on_each_pair's_order": {"agree": 3, "disagree": 0}, "mean_difference": 0.0333, "mean_absolute_difference_as_percent_of_the_mean_size": 0.5, "mean_absolute_difference_in_changes_between_members_as_percent_of_their_mean_size": 9.1}, "r²SCAN-D4 against ωB97M-V": {"on_each_member's_sign": {"agree": 3, "disagree": 0}, "on_each_pair's_order": {"agree": 3, "disagree": 0}, "mean_difference": 0.15, "mean_absolute_difference_as_percent_of_the_mean_size": 1.5, "mean_absolute_difference_in_changes_between_members_as_percent_of_their_mean_size": 14.9}, "B2GP-PLYP-D3(BJ) against ωB97M-V": {"on_each_member's_sign": {"agree": 3, "disagree": 0}, "on_each_pair's_order": {"agree": 3, "disagree": 0}, "mean_difference": -0.0733, "mean_absolute_difference_as_percent_of_the_mean_size": 0.7, "mean_absolute_difference_in_changes_between_members_as_percent_of_their_mean_size": 7.8}, "CCSD(T) against ωB97M-V": {"on_each_member's_sign": {"agree": 2, "disagree": 0}, "on_each_pair's_order": {"agree": 1, "disagree": 0}, "mean_difference": -0.015, "mean_absolute_difference_as_percent_of_the_mean_size": 0.3, "mean_absolute_difference_in_changes_between_members_as_percent_of_their_mean_size": 15.2}}}, {"quantity": "the threshold at 0 K of dissociative attachment, with the electron on what remains, in eV", "methods_and_checks": ["A threshold is the least energy that an electron has to bring for the parts at rest, with no barrier or resonance calculated, and a negative one means that the step gives out energy. Single points in PySCF, in a triple-zeta basis with diffuse functions (quadruple zeta for CCSD(T)), on ωB97X-D3(BJ) structures, with a shared spin–orbit shift and, unless the value is vertical, zero-point energy. A member may never have been made. Each ion has the lowest form that any start reached. Other isomers weren't searched for, and may lie lower. Thresholds of attachment aren't checked against measurements."], "members": [{"member": "e⁻ + SnCl → Sn⁻ + Cl", "ωB97M-V": 2.77, "PBE0-D3(BJ)": 2.64, "r²SCAN-D4": 2.6, "B2GP-PLYP-D3(BJ)": 2.73, "CCSD(T)": 2.57}, {"member": "e⁻ + SnCl(NMe2) → Sn(NMe2)⁻ + Cl", "ωB97M-V": 3.51, "PBE0-D3(BJ)": 3.4, "r²SCAN-D4": 3.39, "B2GP-PLYP-D3(BJ)": 3.53, "CCSD(T)": 3.44}, {"member": "e⁻ + SnCl(NMe2)2 → Sn(NMe2)2⁻ + Cl", "ωB97M-V": 1.81, "PBE0-D3(BJ)": 1.9, "r²SCAN-D4": 2.0, "B2GP-PLYP-D3(BJ)": 1.81}], "agreement": {"margin": 0.05, "all methods": {"on_each_member's_sign": {"agree": 3, "disagree": 0}, "on_each_pair's_order": {"agree": 3, "disagree": 0}}, "PBE0-D3(BJ) against ωB97M-V": {"on_each_member's_sign": {"agree": 3, "disagree": 0}, "on_each_pair's_order": {"agree": 3, "disagree": 0}, "mean_difference": -0.05, "mean_absolute_difference_as_percent_of_the_mean_size": 4.1, "mean_absolute_difference_in_changes_between_members_as_percent_of_their_mean_size": 12.9}, "r²SCAN-D4 against ωB97M-V": {"on_each_member's_sign": {"agree": 3, "disagree": 0}, "on_each_pair's_order": {"agree": 3, "disagree": 0}, "mean_difference": -0.0333, "mean_absolute_difference_as_percent_of_the_mean_size": 5.9, "mean_absolute_difference_in_changes_between_members_as_percent_of_their_mean_size": 21.2}, "B2GP-PLYP-D3(BJ) against ωB97M-V": {"on_each_member's_sign": {"agree": 3, "disagree": 0}, "on_each_pair's_order": {"agree": 3, "disagree": 0}, "mean_difference": -0.00667, "mean_absolute_difference_as_percent_of_the_mean_size": 0.7, "mean_absolute_difference_in_changes_between_members_as_percent_of_their_mean_size": 3.5}, "CCSD(T) against ωB97M-V": {"on_each_member's_sign": {"agree": 2, "disagree": 0}, "on_each_pair's_order": {"agree": 1, "disagree": 0}, "mean_difference": -0.135, "mean_absolute_difference_as_percent_of_the_mean_size": 4.3, "mean_absolute_difference_in_changes_between_members_as_percent_of_their_mean_size": 17.6}}}]}